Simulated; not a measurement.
{"formula": "BaPd3Zn2", "space_group": "P6/mmm", "property": "orbital make-up of the electronic states", "method": {"name": "r²SCAN, with Löwdin's projections of the states", "program": "our DFT code", "known_error": "In our tests on 61 crystals, our DFT code and VASP agreed within 0.05 eV on a centre and 1 point on a share nine times in ten, but another choice of orbitals often changes a share by 10 to 60% of itself, and typically moves a centre by 0.1 eV, or by 0.3 for an early metal's d and 0.7 for a metal's p."}, "notes": ["Our DFT code projects the states on free atoms' orbitals, made orthogonal by Löwdin's method, and our own script averages over energy, so counts and shares are approximate.", "A shell's centre is the mean energy of the middle 80% of its filled states, over all its element's atoms, and its marks are the means around their 10% and 90% points. Its count includes its share of the bonds, so a formally empty shell has one too.", "In our tests against measurement (in arXiv:1505.05245 and arXiv:2007.11150), r²SCAN put the d states of Zn and Cd 1.6 to 3.2 eV too high.", "Energies are from the Fermi level, and states are counted down to −12 eV, or −17 for Ba 5p and Zn 3d. A shell may have gaps between its marks, so its centre is a mean and needn't be a level. Weight in a distant band can pull a mark far out, and the centre too.", "Densities of states are of both spins, and are converged to about 5%, except beside narrow peaks and in dips. Those at the Fermi level are averaged over about 0.1 eV, so beside a steep edge they take in its tail.", "The empty d shell of Ba is projected on for the shares, and not for the counts.", "The d shell of Ba is wide enough to take in part of the neighbours' states, so its weight at the Fermi level can be too high.", "These states are calculated without spin–orbit coupling, which would split Ba 5p."], "caution": "Some of these results are doubtful; see the notes after them.", "values": {"filled_shells": {"Ba 5p": {"electrons_per_atom": 6.0, "centre_eV": -13.7, "lower_mark_eV": -13.9, "upper_mark_eV": -12.8}, "Pd 4d": {"electrons_per_atom": 9.6, "centre_eV": -2.94, "lower_mark_eV": -4.5, "upper_mark_eV": -1.8}, "Zn 3d": {"electrons_per_atom": 10.0, "centre_eV": -7.37, "lower_mark_eV": -7.5, "upper_mark_eV": -6.9}}, "states_at_the_fermi_level_per_eV_per_atom": 0.28, "mean_states_per_eV_per_atom_in_ranges_from_the_fermi_level": {"−1.5 to 0 eV": 0.29, "−0.3 to 0 eV": 0.29, "0 to 0.3 eV": 0.31, "0 to 1.5 eV": 0.41}, "shares_at_the_fermi_level_percent": {"Ba 5d": 22, "Pd 4d": 18, "Zn 3d": 1, "the rest": 59}, "states_at_the_fermi_level_per_eV_per_atom_of_its_element": {"Ba 5d": 0.38, "Pd 4d": 0.1, "Zn 3d": 0.006}}, "structure": {"cell": {"a": 5.749, "c": 3.971}, "sites": [["Ba", "1a", 0, 0, 0], ["Pd", "3g", 0.5, 0, 0.5], ["Zn", "2c", "1/3", "2/3", 0]], "relaxed_in": "r²SCAN", "starting_structure": "a calculated one from the Alexandria database"}, "ground_state": {"method": "r²SCAN", "program": "our DFT code", "energy_above_hull_meV_per_atom": 0, "magnetic_order": "none"}, "notes_on_the_results": {"notes": ["Within 1.5 eV of the Fermi level the density of states, per eV and atom and averaged over about 0.1 eV, is highest (0.62) at +1.30 eV. Within 1.5 eV of the Fermi level it is lowest (0.26) at −0.60 eV.", "The rest of the states lies in shells that aren't named, such as most elements' outer s, or in no orbital, as between the atoms. At the Fermi level it is so large that the named shells are a poor description. Most metals' empty p shells aren't projected on, so their neighbours' counts and shares take in part of that weight."]}, "run_times": {"this_property": ["Our DFT code, r²SCAN single point with density of states, 2 runs (6 atoms, 441 k-points, 2,873-point k-mesh for the density of states): 21 to 24 s each on 4 vCPUs (AMD EPYC).", "Of these, the runs added for the analysis of the shells (methods run: r²SCAN) used 96 vCPU-seconds.", "Of these, the runs added for the analysis of the Fermi level (methods run: r²SCAN) used 84 vCPU-seconds.", "A calculation may also rest on runs that weren't added for it."]}}